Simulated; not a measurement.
{"formula": "TiWMn2", "space_group": "P4/mmm", "property": "plasma frequency and Fermi velocity", "method": {"name": "r²SCAN", "program": "The DFT code and BoltzTraP2 26.3.1", "known_error": "In our tests on 28 metals, its plasma frequencies missed the measured ones by 13% in the median and were mostly too high, most of all in the magnets Fe and FeSn, at 1.7 and 2.6 times the measured."}, "notes": ["BoltzTraP2 interpolated the bands from 336 irreducible k-points. The sums over the Fermi surface are at 300 K, without spin–orbit coupling. The plasma frequency is Drude's, unscreened. All electrons are taken to have one mean free path λ, which isn't calculated. Correlations that make electrons heavier are left out."], "caution": "The crystal's structure or ground state is in some doubt; see the notes after the results.", "structure": {"cell": {"a": 4.196, "c": 2.962}, "sites": [["Ti", "1a", 0, 0, 0], ["W", "1c", 0.5, 0.5, 0], ["Mn", "2e", 0, 0.5, 0.5]], "relaxed_in": "r²SCAN", "starting_structure": "a calculated one from the Open Quantum Materials Database"}, "values": {"plasma_frequency_eV": 4.66, "rms_fermi_velocity_1e5_m_per_s": 6.9, "resistivity_times_mean_free_path_1e-16_ohm_m2": 15.8, "lowest_plasma_frequency_eV": 4.62, "highest_plasma_frequency_eV": 4.73, "resistivity_times_mean_free_path_along_best_axis_1e-16_ohm_m2": 15.3, "resistivity_times_mean_free_path_along_worst_axis_1e-16_ohm_m2": 16.0}, "ground_state": {"method": "r²SCAN", "program": "dft", "energy_above_hull_meV_per_atom": 44, "magnetic_order": "none"}, "notes_on_the_results": {"notes": ["The plasma frequency is 4.62 eV in the ab plane and 4.73 along c, with a root mean square of 4.66. On their own k-mesh, these sums have 0.23 states per eV and atom at the Fermi level.", "The resistivity times λ is 16.0 × 10⁻¹⁶ Ω m² in the ab plane and 15.3 along c, with a harmonic mean of 15.8.", "The remaining notes are on the crystal's structure and ground state.", "Another structure of this formula, one from the Materials Project in space group Fm-3m, lies 18 meV per atom below the crystal."]}, "run_times": {"this_property": ["r²SCAN single point with band energies, 3 runs (4 atoms, 882 k-points): from 9 s (bands at 320 k-points) to 13 s (bands at 336 k-points) on 4 vCPUs (AMD EPYC), summing to 33 s.", "BoltzTraP2, band interpolation and Boltzmann transport, 2 runs (4 atoms, 9 bands): 12 s (336 irreducible k-points) and 13 s (150 irreducible k-points) on 4 vCPUs (AMD EPYC).", "Together these used 3.9 vCPU-minutes."]}}